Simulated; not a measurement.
{"formula": "TiNbZn6", "space_group": "P4/mmm", "property": "plasma frequency and Fermi velocity", "method": {"name": "r²SCAN", "program": "The DFT code and BoltzTraP2 26.3.1", "known_error": "In our tests on 28 metals, its plasma frequencies missed the measured ones by 13% in the median and were mostly too high, most of all in the magnets Fe and FeSn, at 1.7 and 2.6 times the measured."}, "notes": ["BoltzTraP2 interpolated the bands from 556 irreducible k-points. The sums over the Fermi surface are at 300 K, without spin–orbit coupling. The plasma frequency is Drude's, unscreened. All electrons are taken to have one mean free path λ, which isn't calculated. Correlations that make electrons heavier are left out.", "These are the figures of the magnetic order that is given, and can change much with that order.", "The remaining notes are on the crystal's structure and ground state.", "r²SCAN can give a metal moments that are too large, or that the real one lacks, and can choose the wrong order."], "values": {"plasma_frequency_eV": 2.75, "rms_fermi_velocity_1e5_m_per_s": 3.25, "resistivity_times_mean_free_path_1e-16_ohm_m2": 23.1, "lowest_plasma_frequency_eV": 2.73, "highest_plasma_frequency_eV": 2.8, "resistivity_times_mean_free_path_along_best_axis_1e-16_ohm_m2": 22.8, "resistivity_times_mean_free_path_along_worst_axis_1e-16_ohm_m2": 23.2}, "structure": {"cell": {"a": 3.899, "c": 7.763}, "sites": [["Ti", "1a", 0, 0, 0], ["Nb", "1b", 0, 0, 0.5], ["Zn", "1c", 0.5, 0.5, 0], ["Zn", "1d", 0.5, 0.5, 0.5], ["Zn", "4i", 0, 0.5, 0.249]], "relaxed_in": "r²SCAN", "starting_structure": "a calculated one from the Alexandria database"}, "ground_state": {"method": "r²SCAN", "program": "dft", "energy_above_hull_meV_per_atom": 3, "magnetic_order": "antiferromagnetic"}, "notes_on_the_results": {"notes": ["The plasma frequency is 2.73 eV in the ab plane and 2.80 along c, with a root mean square of 2.75. On their own k-mesh, these sums have 0.40 states per eV and atom at the Fermi level.", "The resistivity times λ is 23.2 × 10⁻¹⁶ Ω m² in the ab plane and 22.8 along c, with a harmonic mean of 23.1."]}, "run_times": {"this_property": ["r²SCAN single point with band energies, 7 runs (16 atoms, 400 k-points, spin-polarised): from 23 s (bands at 38 k-points) to 79 s (bands at 320 k-points) on 16 vCPUs (AMD EPYC), summing to 6.5 min.", "BoltzTraP2, band interpolation and Boltzmann transport, 4 runs (16 atoms, 12 bands): from 4 s (38 irreducible k-points) to 6 s (556 irreducible k-points) on 4 vCPUs (AMD EPYC), summing to 19 s.", "Together these used 1.7 vCPU-hours."]}}